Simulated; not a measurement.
{"formula": "Y3PdPt2Sn3", "space_group": "P-62m", "property": "Bader charges", "method": {"name": "r²SCAN, with Bader's analysis of the density", "program": "our DFT code", "known_error": "In our tests on over 100 crystals, our DFT code's and VASP's mean charges of an element differed by 0.01 e in the median, and by about 0.3 e at most, in perchlorates, where our DFT code's match a calculation with all the electrons."}, "notes": ["A Bader charge is not an oxidation state: in a salt it's usually smaller, and in an alloy it also counts how the atoms share the space.", "Our own script averages the atoms' charges, and gives any maximum of the density on a bond between two like atoms of a non-metal or metalloid to those atoms.", "Electrons between the atoms, as in an electride, count as an atom's unless the density has a maximum there.", "The values leave out spin–orbit coupling."], "values": {"mean_charges_e": {"Y": 1.75, "Pd": -1.13, "Pt": -1.87, "Sn": -0.12}, "mean_basin_volumes_Å3": {"Y": 15.2, "Pd": 21.4, "Pt": 28.5, "Sn": 23.6}}, "structure": {"cell": {"a": 7.478, "c": 4.023}, "sites": [["Y", "3f", 0.4088, 0, 0], ["Pd", "1a", 0, 0, 0], ["Pt", "2d", "1/3", "2/3", 0.5], ["Sn", "3g", 0.743, 0, 0.5]], "relaxed_in": "r²SCAN", "starting_structure": "a calculated one from the Open Quantum Materials Database"}, "ground_state": {"method": "r²SCAN", "program": "our DFT code", "energy_above_hull_meV_per_atom": 0, "magnetic_order": "none"}, "run_times": {"this_property": ["Our DFT code, r²SCAN single point with Bader charges (9 atoms, 588 k-points): 35 s on 4 vCPUs (AMD EPYC)."]}}